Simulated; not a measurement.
{"formula": "KAlSiO4", "space_group": "P31c", "property": "Raman spectrum", "method": {"name": "harmonic modes at Γ, from force constants, Born charges and Raman tensors by perturbation theory in r²SCAN, with Placzek's formula for a powder's areas at 532 nm and 300 K, off resonance", "program": "The DFT code, with our own scripts for the modes, their symmetries and their areas", "known_error": "In our tests on 40 insulators, half of 110 measured Raman lines were met within 1.4%, and nine in ten within 7%; the line of largest area was the one that is measured strongest in 8 of 10 crystals (whose spectra we took from memory), and no efficiency was set against a measured one."}, "notes": ["Strongest means of largest area. Widths aren't calculated, and a narrow line may stand taller.", "Only a few kinds of bond are examined in naming a mode's motion, so it may also stretch others.", "Stability away from Γ wasn't calculated.", "The remaining notes are on the crystal's structure and ground state.", "The gap in r²SCAN is typically 20 to 30% too narrow, by our tests."], "caution": "Some of these results are doubtful; see the notes after them.", "structure": {"cell": {"a": 5.147, "c": 8.774}, "sites": [["K", "2a", 0, 0, 0], ["Al", "2b", "1/3", "2/3", 0.1929], ["Si", "2b", "1/3", "2/3", 0.8107], ["O", "2b", "1/3", "2/3", 0.9951], ["O", "6c", 0.0149, 0.3909, 0.7526]], "relaxed_in": "r²SCAN", "starting_structure": "a measured one from the Crystallography Open Database"}, "values": {"lines_allowed_by_symmetry": 19, "strongest_line_cm-1": 346, "strongest_line_percent_of_area": 66, "strongest_line_efficiency_1e-9_per_cm_per_sr": 29, "total_efficiency_1e-9_per_cm_per_sr": 44, "lines": [{"frequency_cm-1": 18, "symmetry": "E", "area_percent_of_strongest": null, "kinetic_energy_and_motion": "O 99%"}, {"frequency_cm-1": 74, "symmetry": "E", "area_percent_of_strongest": 12, "kinetic_energy_and_motion": "O 67%, Si 16%, Al 16%"}, {"frequency_cm-1": 114, "symmetry": "A1", "area_percent_of_strongest": "<1", "kinetic_energy_and_motion": "K 75%, O 15%"}, {"frequency_cm-1": 116, "symmetry": "E", "area_percent_of_strongest": 6, "kinetic_energy_and_motion": "K 100%"}, {"frequency_cm-1": 134, "symmetry": "E", "area_percent_of_strongest": "<1", "kinetic_energy_and_motion": "K 75%, O 16%"}, {"frequency_cm-1": 241, "symmetry": "E", "area_percent_of_strongest": 7, "kinetic_energy_and_motion": "O 89%"}, {"frequency_cm-1": 313, "symmetry": "E", "area_percent_of_strongest": 3, "kinetic_energy_and_motion": "O 85%"}, {"frequency_cm-1": 346, "symmetry": "A1", "area_percent_of_strongest": 100, "kinetic_energy_and_motion": "O 93%"}, {"frequency_cm-1": 376, "symmetry": "E", "area_percent_of_strongest": 2, "kinetic_energy_and_motion": "O 92%"}, {"frequency_cm-1": 431, "symmetry": "A1", "area_percent_of_strongest": 3, "kinetic_energy_and_motion": "O 67%, Al 23%"}, {"frequency_cm-1": 441, "symmetry": "E", "area_percent_of_strongest": 4, "kinetic_energy_and_motion": "O 57%, Al 25%, Si 17%"}, {"frequency_cm-1": 456, "symmetry": "E", "area_percent_of_strongest": "<1", "kinetic_energy_and_motion": "O 60%, Al 25%"}, {"frequency_cm-1": 648, "symmetry": "A1", "area_percent_of_strongest": "<1", "kinetic_energy_and_motion": "Al 46%, Si 44%"}, {"frequency_cm-1": 689, "symmetry": "E", "area_percent_of_strongest": "<1", "kinetic_energy_and_motion": "Al 40%, Si 33%, O 26%"}, {"frequency_cm-1": 691, "symmetry": "E", "area_percent_of_strongest": "<1", "kinetic_energy_and_motion": "Al 40%, Si 32%, O 27%"}, {"frequency_cm-1": 968, "symmetry": "A1", "area_percent_of_strongest": 5, "kinetic_energy_and_motion": "O 85%; stretches Si–O"}, {"frequency_cm-1": 985, "symmetry": "E", "area_percent_of_strongest": 1, "kinetic_energy_and_motion": "O 70%, Si 26%; stretches Si–O"}, {"frequency_cm-1": 986, "symmetry": "E", "area_percent_of_strongest": 3, "kinetic_energy_and_motion": "O 70%, Si 26%; stretches Si–O"}, {"frequency_cm-1": 1041, "symmetry": "A1", "area_percent_of_strongest": 2, "kinetic_energy_and_motion": "O 88%; stretches Si–O"}], "optical_modes_by_where_symmetry_allows_them": {"Raman and infrared": "6A1 + 13E", "neither Raman nor infrared": "7A2"}, "mean_electronic_permittivity": 2.36}, "ground_state": {"method": "r²SCAN", "program": "dft", "energy_above_hull_meV_per_atom": 0, "magnetic_order": "none"}, "notes_on_the_results": {"notes": ["Its lines under 50 cm⁻¹ aren't counted among the strongest, in the shares or in the efficiencies. They lie close to the laser's own line, and their areas go nearly as the inverse square of an unsure frequency. As calculated, and in percent of the strongest line above 50 cm⁻¹, the area is 7 at 18 cm⁻¹.", "In the vibration at 346 cm⁻¹, with the largest move of an atom taken as 0.1 Å, the first-order changes of length include +0.01 to +0.02 Å for Si–O (1.62 Å long), +0.03 to +0.04 Å for Al–O (1.74 Å long) and −0.07 to 0.00 Å for K–O (2.93 to 2.97 Å long, and changing most at 2.97).", "For the three strongest lines above 50 cm⁻¹, the sites with at least 15% of the kinetic energy are: O2 (93%) in the A1 line at 346 cm⁻¹; O2 (67%), Si (16%) and Al (16%) in the E line at 74 cm⁻¹; O1 (54%) and O2 (35%) in the E line at 241 cm⁻¹. An element's sites are numbered in the structure's order.", "The lowest frequency is too near zero to tell whether the crystal would distort, since for such a vibration a real one under 20 cm⁻¹ can't be told from an imaginary one.", "The polar mode at 18 cm⁻¹ is so soft that a small error in the forces would move it far.", "Polar modes are given at their transverse frequencies, with only the Raman area that is scattered within about 15 cm⁻¹ of those. Their longitudinal and oblique waves scatter at other frequencies, up to 1130 cm⁻¹, and are left out of the lines, the total and the shares."]}, "run_times": {"this_property": ["r²SCAN DFPT Γ-point phonons, permittivity and Born charges with their ground state (14 atoms, 48 k-points, further k-points of its own for the field's response): 20 s on 16 vCPUs (AMD EPYC).", "r²SCAN DFPT Raman tensors and χ⁽²⁾ with their ground state (14 atoms, 18 k-points, 75-point k-mesh for the density and further k-points of its own for the field's response): 21 s on 16 vCPUs (AMD EPYC).", "Together these used 11 vCPU-minutes."]}}